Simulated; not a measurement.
{"material": "amorphous Zr₀.₉Sn₀.₁O₂ on 4H-SiC", "family": "amorphous insulators on GaN and silicon carbide", "design": {"channel": "4H-SiC", "host": "Zr", "guest": "Sn", "share": 0.1, "nitrogen": 0}, "what": "one periodic stack of amorphous Zr₀.₉Sn₀.₁O₂ and 4H-SiC(0001), with two interfaces", "formula": "Sn3Zr28C120H24O74Si120", "method": "Quenched from the melt with the learned potential PET-MAD, and partly relaxed in r²SCAN with the channel's inner planes held. The barriers use this stack's line-up, HSE06 edges for the channel, and dielectric-dependent PBE0 edges for the vibrating glass. The channel is two mirrored halves, whose backs are capped with hydrogen and face each other across a gap.", "check_against_measurements": {"summary": "Barriers for holes were compared with 18 photoemission values from three groups, mostly of simple oxides on GaN. A change of insulator within one group's values was 0.63 eV off, against 1.03 eV for predicting no change, but among the metal oxides alone it was hardly better than predicting no change. Barriers for electrons failed the same check (1.6 eV off, no better than no change), and oxynitrides, the interface's own dipole and the other properties are unchecked.", "properties": {"barrier for holes": {"bar": "missed, with an error in a change of 0.63 eV, where 0.5 was allowed and predicting no change gives 1.03", "least_change_taken_as_resolved": "0.65 eV"}}, "failed": {"barrier for electrons": "an error in a change of 1.63 eV, against a bar of 0.50 and 1.60 for predicting no change"}}, "known_limit": "Against 12 measured cases on GaN and SiC, ten of this method's conduction edges were within about 0.8 eV, as often high as low. MgO's was about 3 eV too low, and that of an oxide of Al and Ti 1.5 eV too high. So a change in the barrier for electrons between insulators was no better than predicting none.", "caveats": ["By our own rule, a cell is partly crystallised if its cations' strongest Bragg peak is over half a perfect crystal's. Glassy ones have 0.15 to 0.4 of it, and some lie between.", "The hybrid's gaps of these glasses can miss those of real films by about 2 eV either way. Silica's is 9.9 eV against a measured 8.9 (Afanas'ev and Stesmans, 2000), and MgO's barriers on GaN are 2.3 eV for holes and 0.1 for electrons, against a measured 1.2 and 2.8 (Supardan and colleagues, 2019)."], "quench_ps": 13.8, "partly_crystallised": false, "strongest_bragg_peak_of_the_cations": 0.273, "barriers_ev": {"electrons": -0.283, "holes": 2.298}, "r2scan_gap_at_one_k_point_ev": 2.275, "largest_force_left_ev_angstrom": 0.315, "structure_from_learned_potential": {"lattice_angstrom": [[9.228, 5.328, 0.0], [-9.228, 5.328, 0.0], [0.0, 0.0, 43.696]], "sites_fractional": [["Si", 0.9993, 0.5012, 0.6282], ["Si", 0.1647, 0.8349, 0.6269], ["Si", 0.9981, 0.9966, 0.6253], ["Si", 0.1647, 0.3325, 0.6276], ["Si", 0.3293, 0.6702, 0.6288], ["Si", 0.333, 0.1698, 0.6276], ["Si", 0.5021, 0.5048, 0.6276], ["Si", 0.6627, 0.8345, 0.6262], ["Si", 0.4985, 0.0015, 0.628], ["Si", 0.6658, 0.3359, 0.6282], ["Si", 0.832, 0.6686, 0.6273], ["Si", 0.8305, 0.1669, 0.6272], ["C", 0.1647, 0.6676, 0.613], ["C", 0.3322, 0.002, 0.6136], ["C", 0.1656, 0.1665, 0.6126], ["C", 0.3324, 0.503, 0.6146], ["C", 0.4963, 0.8339, 0.6129], ["C", 0.4996, 0.3364, 0.6129], ["C", 0.6663, 0.6694, 0.6125], ["C", 0.8311, 0.0002, 0.6124], ["C", 0.6649, 0.1683, 0.6136], ["C", 0.8329, 0.5013, 0.6138], ["C", 0.9987, 0.8319, 0.612], ["C", 0.9984, 0.3345, 0.6132], ["Si", 0.1664, 0.6666, 0.5698], ["Si", 0.3332, 0.0005, 0.57], ["Si", 0.1667, 0.1668, 0.5696], ["Si", 0.3331, 0.5007, 0.5704], ["Si", 0.499, 0.8332, 0.5697], ["Si", 0.4999, 0.3339, 0.5699], ["Si", 0.6666, 0.6669, 0.5695], ["Si", 0.8328, 0.0001, 0.5694], ["Si", 0.6662, 0.167, 0.57], ["Si", 0.8333, 0.5001, 0.5701], ["Si", 0.9998, 0.8328, 0.5692], ["Si", 0.9997, 0.3337, 0.5699], ["C", 0.1667, 0.5, 0.5553], ["C", 0.3333, 0.8333, 0.5553], ["C", 0.1667, 1.0, 0.5553], ["C", 0.3333, 0.3333, 0.5553], ["C", 0.5, 0.6667, 0.5553], ["C", 0.5, 0.1667, 0.5553], ["C", 0.6667, 0.5, 0.5553], ["C", 0.8333, 0.8333, 0.5553], ["C", 0.6667, 1.0, 0.5553], ["C", 0.8333, 0.3333, 0.5553], ["C", 0.0, 0.6667, 0.5553], ["C", 0.0, 0.1667, 0.5553], ["Si", 0.1667, 0.5, 0.5119], ["Si", 0.3333, 0.8333, 0.5119], ["Si", 0.1667, 1.0, 0.5119], ["Si", 0.3333, 0.3333, 0.5119], ["Si", 0.5, 0.6667, 0.5119], ["Si", 0.5, 0.1667, 0.5119], ["Si", 0.6667, 0.5, 0.5119], ["Si", 0.8333, 0.8333, 0.5119], ["Si", 0.6667, 1.0, 0.5119], ["Si", 0.8333, 0.3333, 0.5119], ["Si", 0.0, 0.6667, 0.5119], ["Si", 0.0, 0.1667, 0.5119], ["C", 0.1667, 0.6667, 0.4975], ["C", 0.3333, 0.0, 0.4975], ["C", 0.1667, 0.1667, 0.4975], ["C", 0.3333, 0.5, 0.4975], ["C", 0.5, 0.8333, 0.4975], ["C", 0.5, 0.3333, 0.4975], ["C", 0.6667, 0.6667, 0.4975], ["C", 0.8333, 0.0, 0.4975], ["C", 0.6667, 0.1667, 0.4975], ["C", 0.8333, 0.5, 0.4975], ["C", 0.0, 0.8333, 0.4975], ["C", 0.0, 0.3333, 0.4975], ["Si", 0.1667, 0.6667, 0.4543], ["Si", 0.3333, 0.0, 0.4543], ["Si", 0.1667, 0.1667, 0.4543], ["Si", 0.3333, 0.5, 0.4543], ["Si", 0.5, 0.8333, 0.4543], ["Si", 0.5, 0.3333, 0.4543], ["Si", 0.6667, 0.6667, 0.4543], ["Si", 0.8333, 0.0, 0.4543], ["Si", 0.6667, 0.1667, 0.4543], ["Si", 0.8333, 0.5, 0.4543], ["Si", 0.0, 0.8333, 0.4543], ["Si", 0.0, 0.3333, 0.4543], ["C", 1.0, 0.5, 0.44], ["C", 0.1667, 0.8333, 0.44], ["C", 0.0, 0.0, 0.44], ["C", 0.1667, 0.3333, 0.44], ["C", 0.3333, 0.6667, 0.44], ["C", 0.3333, 0.1667, 0.44], ["C", 0.5, 0.5, 0.44], ["C", 0.6667, 0.8333, 0.44], ["C", 0.5, 1.0, 0.44], ["C", 0.6667, 0.3333, 0.44], ["C", 0.8333, 0.6667, 0.44], ["C", 0.8333, 0.1667, 0.44], ["Si", 1.0, 0.5, 0.3967], ["Si", 0.1667, 0.8333, 0.3967], ["Si", 0.0, 0.0, 0.3967], ["Si", 0.1667, 0.3333, 0.3967], ["Si", 0.3333, 0.6667, 0.3967], ["Si", 0.3333, 0.1667, 0.3967], ["Si", 0.5, 0.5, 0.3967], ["Si", 0.6667, 0.8333, 0.3967], ["Si", 0.5, 1.0, 0.3967], ["Si", 0.6667, 0.3333, 0.3967], ["Si", 0.8333, 0.6667, 0.3967], ["Si", 0.8333, 0.1667, 0.3967], ["C", 0.1667, 0.6667, 0.3822], ["C", 0.3333, 0.0, 0.3822], ["C", 0.1667, 0.1667, 0.3822], ["C", 0.3333, 0.5, 0.3822], ["C", 0.5, 0.8333, 0.3822], ["C", 0.5, 0.3333, 0.3822], ["C", 0.6667, 0.6667, 0.3822], ["C", 0.8333, 0.0, 0.3822], ["C", 0.6667, 0.1667, 0.3822], ["C", 0.8333, 0.5, 0.3822], ["C", 0.0, 0.8333, 0.3822], ["C", 0.0, 0.3333, 0.3822], ["H", 0.1667, 0.6667, 0.3577], ["H", 0.3333, 0.0, 0.3577], ["H", 0.1667, 0.1667, 0.3577], ["H", 0.3333, 0.5, 0.3577], ["H", 0.5, 0.8333, 0.3577], ["H", 0.5, 0.3333, 0.3577], ["H", 0.6667, 0.6667, 0.3577], ["H", 0.8333, 0.0, 0.3577], ["H", 0.6667, 0.1667, 0.3577], ["H", 0.8333, 0.5, 0.3577], ["H", 0.0, 0.8333, 0.3577], ["H", 0.0, 0.3333, 0.3577], ["Si", 0.0053, 0.5015, 0.9996], ["Si", 0.1688, 0.8364, 0.9991], ["Si", 0.9967, 0.9963, 0.9989], ["Si", 0.1729, 0.3409, 0.9983], ["Si", 0.3361, 0.6698, 0.9986], ["Si", 0.3344, 0.1669, 0.0], ["Si", 0.5067, 0.5045, 0.0009], ["Si", 0.6692, 0.8353, 0.0], ["Si", 0.5031, 0.0024, 0.0005], ["Si", 0.6722, 0.3329, 0.9991], ["Si", 0.8372, 0.6675, 0.0006], ["Si", 0.8384, 0.1675, 0.0009], ["C", 0.1695, 0.6693, 0.0136], ["C", 0.3351, 0.0015, 0.0143], ["C", 0.166, 0.1679, 0.0127], ["C", 0.3381, 0.5042, 0.0142], ["C", 0.5017, 0.8342, 0.0138], ["C", 0.5038, 0.3337, 0.0136], ["C", 0.6718, 0.6697, 0.0148], ["C", 0.8352, 0.0001, 0.0148], ["C", 0.6707, 0.1685, 0.0149], ["C", 0.837, 0.5004, 0.0138], ["C", 0.002, 0.8341, 0.0145], ["C", 0.0054, 0.3362, 0.0139], ["Si", 0.1672, 0.6672, 0.0571], ["Si", 0.3334, 0.0002, 0.0575], ["Si", 0.1661, 0.1669, 0.0568], ["Si", 0.3339, 0.5008, 0.0573], ["Si", 0.5, 0.8331, 0.0573], ["Si", 0.5007, 0.333, 0.0573], ["Si", 0.6676, 0.6674, 0.0578], ["Si", 0.8337, 0.9998, 0.0577], ["Si", 0.6672, 0.1672, 0.0577], ["Si", 0.834, 0.4999, 0.0574], ["Si", 0.0004, 0.8336, 0.0575], ["Si", 0.0014, 0.334, 0.0573], ["C", 0.1667, 0.5, 0.0719], ["C", 0.3333, 0.8333, 0.0719], ["C", 0.1667, 1.0, 0.0719], ["C", 0.3333, 0.3333, 0.0719], ["C", 0.5, 0.6667, 0.0719], ["C", 0.5, 0.1667, 0.0719], ["C", 0.6667, 0.5, 0.0719], ["C", 0.8333, 0.8333, 0.0719], ["C", 0.6667, 1.0, 0.0719], ["C", 0.8333, 0.3333, 0.0719], ["C", 0.0, 0.6667, 0.0719], ["C", 0.0, 0.1667, 0.0719], ["Si", 0.1667, 0.5, 0.1152], ["Si", 0.3333, 0.8333, 0.1152], ["Si", 0.1667, 1.0, 0.1152], ["Si", 0.3333, 0.3333, 0.1152], ["Si", 0.5, 0.6667, 0.1152], ["Si", 0.5, 0.1667, 0.1152], ["Si", 0.6667, 0.5, 0.1152], ["Si", 0.8333, 0.8333, 0.1152], ["Si", 0.6667, 1.0, 0.1152], ["Si", 0.8333, 0.3333, 0.1152], ["Si", 0.0, 0.6667, 0.1152], ["Si", 0.0, 0.1667, 0.1152], ["C", 0.1667, 0.6667, 0.1297], ["C", 0.3333, 0.0, 0.1297], ["C", 0.1667, 0.1667, 0.1297], ["C", 0.3333, 0.5, 0.1297], ["C", 0.5, 0.8333, 0.1297], ["C", 0.5, 0.3333, 0.1297], ["C", 0.6667, 0.6667, 0.1297], ["C", 0.8333, 0.0, 0.1297], ["C", 0.6667, 0.1667, 0.1297], ["C", 0.8333, 0.5, 0.1297], ["C", 0.0, 0.8333, 0.1297], ["C", 0.0, 0.3333, 0.1297], ["Si", 0.1667, 0.6667, 0.1729], ["Si", 0.3333, 0.0, 0.1729], ["Si", 0.1667, 0.1667, 0.1729], ["Si", 0.3333, 0.5, 0.1729], ["Si", 0.5, 0.8333, 0.1729], ["Si", 0.5, 0.3333, 0.1729], ["Si", 0.6667, 0.6667, 0.1729], ["Si", 0.8333, 0.0, 0.1729], ["Si", 0.6667, 0.1667, 0.1729], ["Si", 0.8333, 0.5, 0.1729], ["Si", 0.0, 0.8333, 0.1729], ["Si", 0.0, 0.3333, 0.1729], ["C", 1.0, 0.5, 0.1872], ["C", 0.1667, 0.8333, 0.1872], ["C", 0.0, 0.0, 0.1872], ["C", 0.1667, 0.3333, 0.1872], ["C", 0.3333, 0.6667, 0.1872], ["C", 0.3333, 0.1667, 0.1872], ["C", 0.5, 0.5, 0.1872], ["C", 0.6667, 0.8333, 0.1872], ["C", 0.5, 1.0, 0.1872], ["C", 0.6667, 0.3333, 0.1872], ["C", 0.8333, 0.6667, 0.1872], ["C", 0.8333, 0.1667, 0.1872], ["Si", 1.0, 0.5, 0.2305], ["Si", 0.1667, 0.8333, 0.2305], ["Si", 0.0, 0.0, 0.2305], ["Si", 0.1667, 0.3333, 0.2305], ["Si", 0.3333, 0.6667, 0.2305], ["Si", 0.3333, 0.1667, 0.2305], ["Si", 0.5, 0.5, 0.2305], ["Si", 0.6667, 0.8333, 0.2305], ["Si", 0.5, 1.0, 0.2305], ["Si", 0.6667, 0.3333, 0.2305], ["Si", 0.8333, 0.6667, 0.2305], ["Si", 0.8333, 0.1667, 0.2305], ["C", 0.1667, 0.6667, 0.2449], ["C", 0.3333, 0.0, 0.2449], ["C", 0.1667, 0.1667, 0.2449], ["C", 0.3333, 0.5, 0.2449], ["C", 0.5, 0.8333, 0.2449], ["C", 0.5, 0.3333, 0.2449], ["C", 0.6667, 0.6667, 0.2449], ["C", 0.8333, 0.0, 0.2449], ["C", 0.6667, 0.1667, 0.2449], ["C", 0.8333, 0.5, 0.2449], ["C", 0.0, 0.8333, 0.2449], ["C", 0.0, 0.3333, 0.2449], ["H", 0.1667, 0.6667, 0.2694], ["H", 0.3333, 0.0, 0.2694], ["H", 0.1667, 0.1667, 0.2694], ["H", 0.3333, 0.5, 0.2694], ["H", 0.5, 0.8333, 0.2694], ["H", 0.5, 0.3333, 0.2694], ["H", 0.6667, 0.6667, 0.2694], ["H", 0.8333, 0.0, 0.2694], ["H", 0.6667, 0.1667, 0.2694], ["H", 0.8333, 0.5, 0.2694], ["H", 0.0, 0.8333, 0.2694], ["H", 0.0, 0.3333, 0.2694], ["O", 0.9917, 0.9841, 0.6627], ["O", 0.3007, 0.0349, 0.8997], ["O", 0.3107, 0.1934, 0.8479], ["Zr", 0.4903, 0.8481, 0.6958], ["O", 0.3343, 0.1902, 0.7865], ["O", 0.6026, 0.4018, 0.8423], ["Sn", 0.7802, 0.4074, 0.8221], ["O", 0.5783, 0.5395, 0.7883], ["O", 0.6237, 0.7341, 0.9008], ["Zr", 0.6793, 0.1344, 0.9362], ["O", 0.0222, 0.1967, 0.7801], ["Zr", 0.4857, 0.5497, 0.7491], ["O", 0.7911, 0.8135, 0.7758], ["O", 0.7878, 0.315, 0.9073], ["Zr", 0.4083, 0.3793, 0.816], ["O", 0.6382, 0.2396, 0.7949], ["O", 0.705, 0.0056, 0.7877], ["O", 0.156, 0.318, 0.6647], ["O", 0.4077, 0.0073, 0.842], ["Zr", 0.8053, 0.4676, 0.7409], ["O", 0.1273, 0.5287, 0.763], ["O", 0.0411, 0.2224, 0.725], ["O", 0.0106, 0.5016, 0.9615], ["O", 0.6778, 0.8334, 0.9628], ["O", 0.9192, 0.3224, 0.8253], ["O", 0.5275, 0.0314, 0.9004], ["Zr", 0.8635, 0.216, 0.874], ["O", 0.0574, 0.3721, 0.8885], ["Zr", 0.2588, 0.0036, 0.8121], ["O", 0.7797, 0.7527, 0.8446], ["O", 0.3172, 0.4704, 0.9059], ["O", 0.1032, 0.9974, 0.7463], ["O", 0.3651, 0.3575, 0.7249], ["O", 0.5185, 0.5131, 0.6653], ["O", 0.8431, 0.9514, 0.7153], ["O", 0.2271, 0.3775, 0.833], ["Zr", 0.2772, 0.7247, 0.7743], ["O", 0.1942, 0.3684, 0.9608], ["Zr", 0.4977, 0.3426, 0.6896], ["Zr", 0.5907, 0.0474, 0.8188], ["O", 0.8389, 0.1632, 0.9638], ["O", 0.6588, 0.3406, 0.6656], ["O", 0.0102, 0.5144, 0.6661], ["O", 0.3246, 0.668, 0.9609], ["O", 0.9745, 0.8917, 0.9031], ["O", 0.5827, 0.2912, 0.7289], ["O", 0.7705, 0.6055, 0.9068], ["Zr", 0.9802, 0.8216, 0.7691], ["O", 0.498, 0.9908, 0.6652], ["O", 0.4249, 0.9736, 0.7837], ["Zr", 0.1896, 0.2911, 0.8761], ["O", 0.1828, 0.1868, 0.9143], ["O", 0.6905, 0.332, 0.961], ["O", 0.7635, 0.043, 0.9026], ["Zr", 0.1236, 0.6684, 0.8606], ["O", 0.3208, 0.6861, 0.6669], ["Sn", 0.9891, 0.144, 0.6841], ["Zr", 0.7392, 0.7485, 0.6958], ["O", 0.9894, 0.1168, 0.8609], ["O", 0.0437, 0.9572, 0.8095], ["O", 0.6774, 0.563, 0.7248], ["O", 0.3136, 0.7108, 0.8898], ["O", 0.8288, 0.6813, 0.6645], ["O", 0.1508, 0.8108, 0.7867], ["O", 0.6164, 0.0031, 0.7279], ["Zr", 0.1608, 0.9932, 0.9318], ["O", 0.129, 0.8546, 0.8522], ["O", 0.8061, 0.2663, 0.7472], ["O", 0.4939, 0.3627, 0.8979], ["O", 0.2002, 0.6238, 0.8205], ["O", 0.1683, 0.8516, 0.962], ["Zr", 0.104, 0.4038, 0.8005], ["O", 0.8309, 0.1596, 0.6647], ["O", 0.9808, 0.9713, 0.9613], ["O", 0.593, 0.8796, 0.8427], ["Zr", 0.1293, 0.6816, 0.6934], ["O", 0.1578, 0.8302, 0.6647], ["Zr", 0.7965, 0.7965, 0.9326], ["Zr", 0.633, 0.7484, 0.8084], ["O", 0.4636, 0.7085, 0.7785], ["O", 0.9158, 0.554, 0.8511], ["Zr", 0.1949, 0.5487, 0.9272], ["Zr", 0.4683, 0.1705, 0.8757], ["Zr", 0.1955, 0.2141, 0.7535], ["O", 0.5139, 0.5049, 0.9636], ["O", 0.3251, 0.1686, 0.962], ["Zr", 0.3675, 0.3557, 0.9359], ["O", 0.544, 0.706, 0.7167], ["O", 0.678, 0.2012, 0.8531], ["O", 0.0496, 0.6069, 0.9076], ["O", 0.8414, 0.5367, 0.7826], ["Sn", 0.6268, 0.567, 0.8737], ["Zr", 0.857, 0.5038, 0.9307], ["Zr", 0.5771, 0.134, 0.753], ["O", 0.6486, 0.828, 0.6644], ["Zr", 0.9737, 0.9151, 0.8552], ["O", 0.9763, 0.6608, 0.7266], ["Zr", 0.8421, 0.0836, 0.7512], ["Zr", 0.5288, 0.8514, 0.8869], ["O", 0.3005, 0.414, 0.7777], ["O", 0.5127, 0.013, 0.9636], ["O", 0.4981, 0.5804, 0.8417], ["O", 0.3058, 0.776, 0.7245], ["O", 0.8372, 0.6624, 0.9622], ["O", 0.3444, 0.1839, 0.6652]]}, "structure_after_r2scan": {"lattice_angstrom": [[9.228, 5.328, 0.0], [-9.228, 5.328, 0.0], [0.0, 0.0, 43.696]], "sites_fractional": [["Si", 0.999, 0.5006, 0.6279], ["Si", 0.1642, 0.8343, 0.6269], ["Si", 0.9973, 0.9971, 0.6259], ["Si", 0.1674, 0.3355, 0.6268], ["Si", 0.3288, 0.6694, 0.6283], ["Si", 0.3314, 0.1676, 0.6272], ["Si", 0.5022, 0.5023, 0.6278], ["Si", 0.6628, 0.8336, 0.6267], ["Si", 0.4983, 0.0002, 0.6281], ["Si", 0.6643, 0.3344, 0.6284], ["Si", 0.8331, 0.6671, 0.627], ["Si", 0.8293, 0.1673, 0.6265], ["C", 0.1642, 0.6673, 0.6128], ["C", 0.3321, 0.0008, 0.6136], ["C", 0.165, 0.1667, 0.6127], ["C", 0.3345, 0.5037, 0.6144], ["C", 0.497, 0.8334, 0.6131], ["C", 0.4986, 0.3346, 0.6129], ["C", 0.6665, 0.6684, 0.6129], ["C", 0.8304, 0.9998, 0.6127], ["C", 0.6636, 0.1677, 0.6135], ["C", 0.832, 0.4995, 0.6137], ["C", 0.9987, 0.8327, 0.6123], ["C", 0.999, 0.3344, 0.613], ["Si", 0.1662, 0.6666, 0.5697], ["Si", 0.3332, 0.0001, 0.5699], ["Si", 0.1665, 0.1666, 0.5696], ["Si", 0.3337, 0.5009, 0.5701], ["Si", 0.4992, 0.8331, 0.5698], ["Si", 0.4998, 0.3337, 0.5698], ["Si", 0.6664, 0.6668, 0.5696], ["Si", 0.8325, 0.9997, 0.5695], ["Si", 0.6659, 0.1668, 0.5699], ["Si", 0.833, 0.4996, 0.57], ["Si", 0.9998, 0.833, 0.5693], ["Si", 0.9997, 0.3337, 0.5697], ["C", 0.1667, 0.5, 0.5553], ["C", 0.3333, 0.8333, 0.5553], ["C", 0.1667, 1.0, 0.5553], ["C", 0.3333, 0.3333, 0.5553], ["C", 0.5, 0.6667, 0.5553], ["C", 0.5, 0.1667, 0.5553], ["C", 0.6667, 0.5, 0.5553], ["C", 0.8333, 0.8333, 0.5553], ["C", 0.6667, 1.0, 0.5553], ["C", 0.8333, 0.3333, 0.5553], ["C", 0.0, 0.6667, 0.5553], ["C", 0.0, 0.1667, 0.5553], ["Si", 0.1667, 0.5, 0.5119], ["Si", 0.3333, 0.8333, 0.5119], ["Si", 0.1667, 1.0, 0.5119], ["Si", 0.3333, 0.3333, 0.5119], ["Si", 0.5, 0.6667, 0.5119], ["Si", 0.5, 0.1667, 0.5119], ["Si", 0.6667, 0.5, 0.5119], ["Si", 0.8333, 0.8333, 0.5119], ["Si", 0.6667, 1.0, 0.5119], ["Si", 0.8333, 0.3333, 0.5119], ["Si", 0.0, 0.6667, 0.5119], ["Si", 0.0, 0.1667, 0.5119], ["C", 0.1667, 0.6667, 0.4975], ["C", 0.3333, 0.0, 0.4975], ["C", 0.1667, 0.1667, 0.4975], ["C", 0.3333, 0.5, 0.4975], ["C", 0.5, 0.8333, 0.4975], ["C", 0.5, 0.3333, 0.4975], ["C", 0.6667, 0.6667, 0.4975], ["C", 0.8333, 0.0, 0.4975], ["C", 0.6667, 0.1667, 0.4975], ["C", 0.8333, 0.5, 0.4975], ["C", 0.0, 0.8333, 0.4975], ["C", 0.0, 0.3333, 0.4975], ["Si", 0.1667, 0.6667, 0.4543], ["Si", 0.3333, 0.0, 0.4543], ["Si", 0.1667, 0.1667, 0.4543], ["Si", 0.3333, 0.5, 0.4543], ["Si", 0.5, 0.8333, 0.4543], ["Si", 0.5, 0.3333, 0.4543], ["Si", 0.6667, 0.6667, 0.4543], ["Si", 0.8333, 0.0, 0.4543], ["Si", 0.6667, 0.1667, 0.4543], ["Si", 0.8333, 0.5, 0.4543], ["Si", 0.0, 0.8333, 0.4543], ["Si", 0.0, 0.3333, 0.4543], ["C", 1.0, 0.5, 0.44], ["C", 0.1667, 0.8333, 0.44], ["C", 0.0, 0.0, 0.44], ["C", 0.1667, 0.3333, 0.44], ["C", 0.3333, 0.6667, 0.44], ["C", 0.3333, 0.1667, 0.44], ["C", 0.5, 0.5, 0.44], ["C", 0.6667, 0.8333, 0.44], ["C", 0.5, 1.0, 0.44], ["C", 0.6667, 0.3333, 0.44], ["C", 0.8333, 0.6667, 0.44], ["C", 0.8333, 0.1667, 0.44], ["Si", 1.0, 0.5, 0.3967], ["Si", 0.1667, 0.8333, 0.3967], ["Si", 0.0, 0.0, 0.3967], ["Si", 0.1667, 0.3333, 0.3967], ["Si", 0.3333, 0.6667, 0.3967], ["Si", 0.3333, 0.1667, 0.3967], ["Si", 0.5, 0.5, 0.3967], ["Si", 0.6667, 0.8333, 0.3967], ["Si", 0.5, 1.0, 0.3967], ["Si", 0.6667, 0.3333, 0.3967], ["Si", 0.8333, 0.6667, 0.3967], ["Si", 0.8333, 0.1667, 0.3967], ["C", 0.1667, 0.6667, 0.3822], ["C", 0.3333, 0.0, 0.3822], ["C", 0.1667, 0.1667, 0.3822], ["C", 0.3333, 0.5, 0.3822], ["C", 0.5, 0.8333, 0.3822], ["C", 0.5, 0.3333, 0.3822], ["C", 0.6667, 0.6667, 0.3822], ["C", 0.8333, 0.0, 0.3822], ["C", 0.6667, 0.1667, 0.3822], ["C", 0.8333, 0.5, 0.3822], ["C", 0.0, 0.8333, 0.3822], ["C", 0.0, 0.3333, 0.3822], ["H", 0.1667, 0.6667, 0.3577], ["H", 0.3333, 0.0, 0.3577], ["H", 0.1667, 0.1667, 0.3577], ["H", 0.3333, 0.5, 0.3577], ["H", 0.5, 0.8333, 0.3577], ["H", 0.5, 0.3333, 0.3577], ["H", 0.6667, 0.6667, 0.3577], ["H", 0.8333, 0.0, 0.3577], ["H", 0.6667, 0.1667, 0.3577], ["H", 0.8333, 0.5, 0.3577], ["H", 0.0, 0.8333, 0.3577], ["H", 0.0, 0.3333, 0.3577], ["Si", 0.0023, 0.499, 0.9997], ["Si", 0.1664, 0.8339, 0.9993], ["Si", 0.9938, 0.9935, 0.9991], ["Si", 0.1694, 0.338, 0.9987], ["Si", 0.333, 0.667, 0.9985], ["Si", 0.3314, 0.1641, 0.0001], ["Si", 0.5033, 0.5017, 0.0008], ["Si", 0.6664, 0.8329, 0.0001], ["Si", 0.5002, 0.9999, 0.0007], ["Si", 0.6692, 0.3302, 0.9995], ["Si", 0.8346, 0.6651, 0.0007], ["Si", 0.8354, 0.165, 0.0008], ["C", 0.1671, 0.6669, 0.0135], ["C", 0.333, 0.9995, 0.0143], ["C", 0.1635, 0.1656, 0.0127], ["C", 0.3356, 0.502, 0.0141], ["C", 0.499, 0.8317, 0.0137], ["C", 0.5012, 0.3315, 0.0135], ["C", 0.669, 0.6672, 0.0146], ["C", 0.8328, 0.9982, 0.0147], ["C", 0.6682, 0.1659, 0.0149], ["C", 0.8345, 0.4983, 0.0138], ["C", 0.9998, 0.8317, 0.0145], ["C", 0.0023, 0.3337, 0.0139], ["Si", 0.1668, 0.6668, 0.0571], ["Si", 0.3331, 0.9999, 0.0575], ["Si", 0.1654, 0.1664, 0.0569], ["Si", 0.3335, 0.5006, 0.0573], ["Si", 0.4995, 0.8326, 0.0573], ["Si", 0.5002, 0.3325, 0.0573], ["Si", 0.6671, 0.667, 0.0577], ["Si", 0.8333, 0.9994, 0.0576], ["Si", 0.6669, 0.1667, 0.0577], ["Si", 0.8336, 0.4996, 0.0574], ["Si", 0.9999, 0.833, 0.0575], ["Si", 0.0007, 0.3335, 0.0574], ["C", 0.1667, 0.5, 0.0719], ["C", 0.3333, 0.8333, 0.0719], ["C", 0.1667, 1.0, 0.0719], ["C", 0.3333, 0.3333, 0.0719], ["C", 0.5, 0.6667, 0.0719], ["C", 0.5, 0.1667, 0.0719], ["C", 0.6667, 0.5, 0.0719], ["C", 0.8333, 0.8333, 0.0719], ["C", 0.6667, 1.0, 0.0719], ["C", 0.8333, 0.3333, 0.0719], ["C", 0.0, 0.6667, 0.0719], ["C", 0.0, 0.1667, 0.0719], ["Si", 0.1667, 0.5, 0.1152], ["Si", 0.3333, 0.8333, 0.1152], ["Si", 0.1667, 1.0, 0.1152], ["Si", 0.3333, 0.3333, 0.1152], ["Si", 0.5, 0.6667, 0.1152], ["Si", 0.5, 0.1667, 0.1152], ["Si", 0.6667, 0.5, 0.1152], ["Si", 0.8333, 0.8333, 0.1152], ["Si", 0.6667, 1.0, 0.1152], ["Si", 0.8333, 0.3333, 0.1152], ["Si", 0.0, 0.6667, 0.1152], ["Si", 0.0, 0.1667, 0.1152], ["C", 0.1667, 0.6667, 0.1297], ["C", 0.3333, 0.0, 0.1297], ["C", 0.1667, 0.1667, 0.1297], ["C", 0.3333, 0.5, 0.1297], ["C", 0.5, 0.8333, 0.1297], ["C", 0.5, 0.3333, 0.1297], ["C", 0.6667, 0.6667, 0.1297], ["C", 0.8333, 0.0, 0.1297], ["C", 0.6667, 0.1667, 0.1297], ["C", 0.8333, 0.5, 0.1297], ["C", 0.0, 0.8333, 0.1297], ["C", 0.0, 0.3333, 0.1297], ["Si", 0.1667, 0.6667, 0.1729], ["Si", 0.3333, 0.0, 0.1729], ["Si", 0.1667, 0.1667, 0.1729], ["Si", 0.3333, 0.5, 0.1729], ["Si", 0.5, 0.8333, 0.1729], ["Si", 0.5, 0.3333, 0.1729], ["Si", 0.6667, 0.6667, 0.1729], ["Si", 0.8333, 0.0, 0.1729], ["Si", 0.6667, 0.1667, 0.1729], ["Si", 0.8333, 0.5, 0.1729], ["Si", 0.0, 0.8333, 0.1729], ["Si", 0.0, 0.3333, 0.1729], ["C", 1.0, 0.5, 0.1872], ["C", 0.1667, 0.8333, 0.1872], ["C", 0.0, 0.0, 0.1872], ["C", 0.1667, 0.3333, 0.1872], ["C", 0.3333, 0.6667, 0.1872], ["C", 0.3333, 0.1667, 0.1872], ["C", 0.5, 0.5, 0.1872], ["C", 0.6667, 0.8333, 0.1872], ["C", 0.5, 1.0, 0.1872], ["C", 0.6667, 0.3333, 0.1872], ["C", 0.8333, 0.6667, 0.1872], ["C", 0.8333, 0.1667, 0.1872], ["Si", 1.0, 0.5, 0.2305], ["Si", 0.1667, 0.8333, 0.2305], ["Si", 0.0, 0.0, 0.2305], ["Si", 0.1667, 0.3333, 0.2305], ["Si", 0.3333, 0.6667, 0.2305], ["Si", 0.3333, 0.1667, 0.2305], ["Si", 0.5, 0.5, 0.2305], ["Si", 0.6667, 0.8333, 0.2305], ["Si", 0.5, 1.0, 0.2305], ["Si", 0.6667, 0.3333, 0.2305], ["Si", 0.8333, 0.6667, 0.2305], ["Si", 0.8333, 0.1667, 0.2305], ["C", 0.1667, 0.6667, 0.2449], ["C", 0.3333, 0.0, 0.2449], ["C", 0.1667, 0.1667, 0.2449], ["C", 0.3333, 0.5, 0.2449], ["C", 0.5, 0.8333, 0.2449], ["C", 0.5, 0.3333, 0.2449], ["C", 0.6667, 0.6667, 0.2449], ["C", 0.8333, 0.0, 0.2449], ["C", 0.6667, 0.1667, 0.2449], ["C", 0.8333, 0.5, 0.2449], ["C", 0.0, 0.8333, 0.2449], ["C", 0.0, 0.3333, 0.2449], ["H", 0.1667, 0.6667, 0.2694], ["H", 0.3333, 0.0, 0.2694], ["H", 0.1667, 0.1667, 0.2694], ["H", 0.3333, 0.5, 0.2694], ["H", 0.5, 0.8333, 0.2694], ["H", 0.5, 0.3333, 0.2694], ["H", 0.6667, 0.6667, 0.2694], ["H", 0.8333, 0.0, 0.2694], ["H", 0.6667, 0.1667, 0.2694], ["H", 0.8333, 0.5, 0.2694], ["H", 0.0, 0.8333, 0.2694], ["H", 0.0, 0.3333, 0.2694], ["O", 0.9909, 0.9925, 0.6636], ["O", 0.2873, 0.023, 0.8991], ["O", 0.3, 0.1936, 0.8501], ["Zr", 0.4868, 0.8392, 0.6949], ["O", 0.31, 0.176, 0.7883], ["O", 0.5908, 0.3943, 0.8423], ["Sn", 0.7667, 0.3999, 0.8213], ["O", 0.5607, 0.5291, 0.7887], ["O", 0.6138, 0.725, 0.9011], ["Zr", 0.6728, 0.1272, 0.9366], ["O", 0.0091, 0.1802, 0.7797], ["Zr", 0.4626, 0.531, 0.7487], ["O", 0.7837, 0.825, 0.782], ["O", 0.7754, 0.3057, 0.9071], ["Zr", 0.3889, 0.3633, 0.8167], ["O", 0.6246, 0.2337, 0.7941], ["O", 0.6923, 0.0197, 0.7847], ["O", 0.1664, 0.3329, 0.6644], ["O", 0.3916, 0.0064, 0.8404], ["Zr", 0.7879, 0.4528, 0.7409], ["O", 0.1261, 0.5188, 0.7611], ["O", 0.0011, 0.1638, 0.7247], ["O", 0.0051, 0.4976, 0.9615], ["O", 0.6722, 0.8299, 0.9627], ["O", 0.9067, 0.3161, 0.8246], ["O", 0.5169, 0.0218, 0.9], ["Zr", 0.8492, 0.2043, 0.8738], ["O", 0.0412, 0.3566, 0.8891], ["Zr", 0.237, 0.9814, 0.8097], ["O", 0.7628, 0.7362, 0.8461], ["O", 0.3056, 0.4595, 0.9056], ["O", 0.09, 0.9832, 0.7492], ["O", 0.3432, 0.3381, 0.7243], ["O", 0.52, 0.5061, 0.6658], ["O", 0.8269, 0.8517, 0.7248], ["O", 0.2082, 0.3648, 0.8324], ["Zr", 0.2682, 0.7166, 0.7724], ["O", 0.1878, 0.3629, 0.961], ["Zr", 0.4889, 0.3248, 0.6909], ["Zr", 0.573, 0.0398, 0.8181], ["O", 0.8341, 0.1601, 0.9636], ["O", 0.6529, 0.335, 0.6657], ["O", 0.0101, 0.5118, 0.6658], ["O", 0.32, 0.6626, 0.9606], ["O", 0.9663, 0.8817, 0.9034], ["O", 0.5618, 0.2561, 0.7281], ["O", 0.7617, 0.5973, 0.9072], ["Zr", 0.9541, 0.7955, 0.7664], ["O", 0.4975, 0.9876, 0.6655], ["O", 0.415, 0.9641, 0.7822], ["Zr", 0.1743, 0.2773, 0.8762], ["O", 0.1742, 0.1783, 0.9147], ["O", 0.6856, 0.3266, 0.9614], ["O", 0.7514, 0.0331, 0.9031], ["Zr", 0.1107, 0.6534, 0.8602], ["O", 0.3189, 0.6829, 0.6663], ["Sn", 0.9971, 0.1635, 0.6812], ["Zr", 0.7097, 0.704, 0.6939], ["O", 0.9744, 0.1021, 0.8608], ["O", 0.0249, 0.9335, 0.8099], ["O", 0.6431, 0.5266, 0.7241], ["O", 0.3037, 0.7006, 0.8893], ["O", 0.8332, 0.6739, 0.6644], ["O", 0.1335, 0.7953, 0.7832], ["O", 0.6441, 0.9873, 0.7259], ["Zr", 0.1531, 0.9859, 0.9324], ["O", 0.1181, 0.8399, 0.8518], ["O", 0.8071, 0.2812, 0.7468], ["O", 0.489, 0.354, 0.8993], ["O", 0.1842, 0.6123, 0.8194], ["O", 0.1645, 0.8468, 0.9622], ["Zr", 0.0879, 0.3905, 0.7991], ["O", 0.8295, 0.1652, 0.6642], ["O", 0.9759, 0.9661, 0.9615], ["O", 0.5762, 0.8698, 0.8418], ["Zr", 0.1211, 0.6785, 0.6933], ["O", 0.1561, 0.8286, 0.6648], ["Zr", 0.7891, 0.7897, 0.9331], ["Zr", 0.6074, 0.7241, 0.8111], ["O", 0.4527, 0.6998, 0.7786], ["O", 0.9008, 0.543, 0.8511], ["Zr", 0.1864, 0.5408, 0.9278], ["Zr", 0.4556, 0.1598, 0.876], ["Zr", 0.1799, 0.1984, 0.7541], ["O", 0.507, 0.499, 0.9634], ["O", 0.3194, 0.1634, 0.962], ["Zr", 0.3582, 0.3496, 0.9363], ["O", 0.5159, 0.6799, 0.7157], ["O", 0.6648, 0.1912, 0.8526], ["O", 0.0397, 0.5946, 0.9072], ["O", 0.8278, 0.5378, 0.7824], ["Sn", 0.6149, 0.5539, 0.8749], ["Zr", 0.8482, 0.4951, 0.931], ["Zr", 0.5985, 0.1203, 0.7518], ["O", 0.6489, 0.8247, 0.6651], ["Zr", 0.9606, 0.8995, 0.8553], ["O", 0.9611, 0.6469, 0.7264], ["Zr", 0.8281, 0.0094, 0.7539], ["Zr", 0.5173, 0.8411, 0.8871], ["O", 0.285, 0.4001, 0.7776], ["O", 0.5064, 0.0076, 0.9636], ["O", 0.4794, 0.5647, 0.8438], ["O", 0.3023, 0.7753, 0.7237], ["O", 0.8321, 0.6574, 0.9622], ["O", 0.337, 0.1761, 0.6649]]}, "definitions": "The barrier for holes is the channel's valence edge less the insulator's, and that for electrons is the insulator's conduction edge less the channel's. By our own rule, the glass's valence edge passes over one filled level for every 20 anions, which in oxides usually puts it 0.2 to 0.7 eV under the highest, and with nitrogen can put it further. Its conduction edge passes over up to as many empty levels that are spread over fewer than ten atoms.", "run_times": ["r²SCAN and HSE06 on the channel's crystal (8 atoms): 8 s on 16 vCPUs (Intel Xeon).", "melt, quench and vibrations of the glass with PET-MAD, 6 runs (99 atoms): 1,696 to 2,419 s each on 4 vCPUs (AMD EPYC).", "r²SCAN relaxation of the glass in the DFT code, 6 runs (99 atoms): 115 to 508 s each on 16 vCPUs (AMD EPYC, Intel Xeon).", "levels of the glass in the DFT code, once with HSE06 and twice with dielectric-dependent PBE0, 6 runs (99 atoms): 220 to 436 s each on 16 vCPUs (AMD EPYC, Intel Xeon).", "melt and quench of the insulator on the channel with PET-MAD, 10 runs (273 atoms): 1,148 to 1,526 s each on 16 vCPUs (AMD EPYC).", "r²SCAN relaxation of the stack in the DFT code, 10 runs (369 atoms): 301 to 759 s each on 16 vCPUs (Intel Xeon)."]}